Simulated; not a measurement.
{"formula": "TbZnB5O10", "space_group": "P2_1/c", "property": "effective masses", "method": {"name": "r²SCAN without spin–orbit coupling or phonons, as the bare bands' conductivity masses, averaged over each edge's carriers at 300 K", "program": "Our DFT code and BoltzTraP2 26.3.1"}, "notes": ["A carrier's mass is the harmonic mean over directions.", "The distance to the next band is the least at one k-point, among the states within 0.1 eV of the edge.", "Real 4f levels, which are left out, can lie within the gap, and then take the place of a band edge.", "Coordinates of k are in the reciprocal axes of the conventional cell.", "The remaining notes are on the crystal's structure and ground state.", "Tb is calculated as trivalent, with its 4f electrons held in the core, so their moment and levels are left out. Its PAW file is pslibrary's, regenerated with an added f projector that was set by agreement with VASP.", "Tb's filled 4f level can really lie above the anions' bands, and narrow the gap greatly.", "The gap in r²SCAN is usually too narrow, unless a real 4f level lies inside it."], "caution": "Some of these results are doubtful; see the notes after them.", "values": {"electron_mass_mₑ": 0.71, "electron_masses_by_direction_mₑ": {"at 9° from c": 0.62, "along b": 0.72, "at 9° from the normal to the bc plane": 0.82}, "electron_density_of_states_mass_mₑ": 0.69, "effective_density_of_conduction_states_at_300_K_per_cm3": 1.4e+19, "conduction_bottom_at": "Γ", "distance_to_the_next_conduction_band_eV": 0.76, "hole_mass_mₑ": 9.2, "hole_masses_by_direction_mₑ": {"along b": 4.8, "at 16° from the normal to the ab plane": 13, "at 16° from a": 26}, "hole_density_of_states_mass_mₑ": 16, "effective_density_of_valence_states_at_300_K_per_cm3": 1.6e+21, "valence_top_at": "near k = (0.13, 0.33, −0.22)", "distance_to_the_next_valence_band_eV": 0.0}, "structure": {"cell": {"a": 8.549, "b": 7.595, "c": 12.277, "beta": 130.44}, "sites": [["Tb", "4e", 0.0553, 0.1825, 0.2392], ["Zn", "4e", 0.4804, 0.59, 0.8736], ["B", "4e", 0.0861, 0.6748, 0.6048], ["B", "4e", 0.1512, 0.6019, 0.9926], ["B", "4e", 0.2788, 0.0313, 0.0562], ["B", "4e", 0.3384, 0.5746, 0.2561], ["B", "4e", 0.4774, 0.1881, 0.9122], ["O", "4e", 0.0246, 0.731, 0.9789], ["O", "4e", 0.0951, 0.107, 0.9193], ["O", "4e", 0.1159, 0.5545, 0.8734], ["O", "4e", 0.1895, 0.7045, 0.2275], ["O", "4e", 0.2343, 0.5293, 0.6499], ["O", "4e", 0.3074, 0.5331, 0.1243], ["O", "4e", 0.3125, 0.0915, 0.8026], ["O", "4e", 0.3276, 0.6261, 0.5095], ["O", "4e", 0.4229, 0.1514, 0.4297], ["O", "4e", 0.4557, 0.1488, 0.1373]], "relaxed_in": "r²SCAN", "starting_structure": "a measured one from the Crystallography Open Database"}, "ground_state": {"method": "r²SCAN", "program": "our DFT code", "energy_above_hull_meV_per_atom": 3, "magnetic_order_without_4f_moments": "none"}, "notes_on_the_results": {"notes": ["HSE06 puts the valence top at zone-boundary point k = (0.5, 0.5, 0), so the holes' masses may differ from these."], "on_the_method": {"known_error": "We have no test on bands as narrow as its holes', whose masses depend strongly on the functional, and whose real carriers often hop as small polarons."}}, "run_times": {"this_property": ["Our DFT code, r²SCAN single point with band energies, 6 runs (68 atoms, 3×3×3 k-mesh): from 12 s (bands at 1 k-point) to 2.8 min (bands at 226 k-points) on 16 vCPUs (AMD EPYC), summing to 7.9 min.", "BoltzTraP2, band interpolation and Boltzmann transport (68 atoms, 14 bands, 474 irreducible k-points): 4 s on 4 vCPUs (AMD EPYC).", "Together these used 2.1 vCPU-hours."]}}